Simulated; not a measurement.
{"formula": "Mg14ZnMnO16", "space_group": "Pmmm", "property": "lattice thermal conductivity", "of": {"temperature_K": 300}, "method": {"name": "the phonons' Boltzmann equation with three-phonon, four-phonon and isotope scattering but none by spins, and wave-like tunnelling between branches, on forces from r²SCAN+U", "program": "The DFT code, phono3py 4.13 and FourPhonon 1.3, with our own scripts for the force constants", "known_error": "In our test of r²SCAN near 300 K on 44 crystals that are bonded in three dimensions, it lay typically 13% above single crystals' measured values and 50% above polycrystals', and one in ten was off by a factor of 2. None of those was a metal or a magnet, or held hydrogen."}, "notes": ["Mg and Zn are ordered here on sites with like surroundings, over which a real sample may mix them at random. The conductivity is the ordered model's. Scattering by disorder is left out, so the disordered alloy's may be several times lower, above all where it mixes unlike masses.", "The conductivity is a mean over directions, for the perfect lattice as it is at 0 K, whether or not that survives to this temperature.", "The force constants were fitted to the forces in 22 randomly displaced supercells, with Born charges found by perturbation theory with PBEsol+U, on the crystal as relaxed in that, with a U of 3.9 eV on Mn.", "The forces are those of the antiferromagnetic state that was calculated, at 0 K. Heat that the spins carry is left out, and so is their scattering of phonons. That scattering would lower the lattice's part, above all where the spins are disordered. In our test at 300 K, MnF₂, MnO and MnTe, and NiO and Fe₂O₃ with a U, came out at 0.7 to 1.4 times their measured conductivities, but Cr₂O₃ at 3.4 times.", "The strongest bonds set the cubic forces' share, which says little of a loosely held atom.", "The carriers' medians are weighted by the heat that each mode carries, and that of the free path needn't be the product of the other two. These medians follow whichever modes still carry the heat, so more scattering can raise them.", "Branches are counted from the lowest at each wavevector.", "The phonons' mesh has 225 wavevectors, and a listed mode's share of the heat is that of all its equivalent wavevectors together. The modes nearest Γ also stand for the longer waves that the mesh misses, so their shares, and those of the lowest frequencies, depend on the mesh.", "Tunnelling between branches is in the conductivity, and is left out of the shares of the heat and of the medians.", "This cell is nearly made up of copies of a smaller one, whose branches it folds together, so tunnelling's share isn't settled. In our test, on structures that a learned potential relaxed and with its forces, practically pure MgO, Si and AlN in cells of 16 to 64 atoms got 11 to 25% less conductivity than in their own cells, and up to 22% of it counted as tunnelling, against under 1%.", "An element's sites are numbered in the order in which the structure lists them.", "The heat capacity and the diffusivity too are the vibrations' alone.", "Wavevectors q are in the reciprocal axes of the conventional cell.", "The remaining notes are on the crystal's structure and ground state.", "In our tests on oxides of divalent Mn or Ni, the gap in r²SCAN with a U was mostly too narrow, by up to 1.8 eV.", "r²SCAN+U can choose the wrong magnetic order, or give one to a crystal that really has none."], "values": {"conductivity_W_per_m_K": 24, "conductivity_by_axis_W_per_m_K": {"a": 25, "b": 25, "c": 23}, "isotopically_pure_conductivity_W_per_m_K": 25, "conductivity_in_100_nm_grains_W_per_m_K": 10, "conductivity_by_axis_within_one_100_nm_grain_W_per_m_K": {"a": 12, "b": 10, "c": 9.3}, "frequency_below_which_heat_is_carried_in_100_nm_grains_cm-1": {"50%": 171, "90%": 396}, "percent_of_heat_by_the_lowest_three_branches_in_100_nm_grains": 44, "lattice_thermal_diffusivity_mm2_per_s": 7.3, "isochoric_heat_capacity_MJ_per_m3_K": 3.31, "heat_carriers": {"median_free_path_nm": 220, "median_speed_km_per_s": 5.8, "median_lifetime_ps": 42, "percent_of_heat_capacity_that_carries_half_the_heat": 0.16}, "frequency_below_which_heat_is_carried_cm-1": {"50%": 70, "90%": 309}, "percent_of_heat_by_frequency_cm-1": {"0 to 50": 24, "50 to 100": 34, "100 to 150": 19, "150 to 200": 4, "200 to 250": 4, "250 to 300": 5, "300 to 350": 5, "350 to 400": 2, "over 400": 4}, "percent_of_heat_by_branch": {"1": 24, "2": 42, "3": 9, "4": 2, "5": 1, "6": 1, "7 to 96": 21}, "modes_that_carry_the_most_heat": [{"branch": 1, "at": "q = (0, 1/5, 0)", "equivalent_wavevectors": 2, "frequency_cm-1": 47, "speed_km_per_s": 5.8, "lifetime_ps": 210, "percent_of_heat": 6.8}, {"branch": 2, "at": "q = (0, 1/5, 0)", "equivalent_wavevectors": 2, "frequency_cm-1": 47, "speed_km_per_s": 5.9, "lifetime_ps": 200, "percent_of_heat": 6.3}, {"branch": 1, "at": "q = (1/9, 0, 0)", "equivalent_wavevectors": 2, "frequency_cm-1": 52, "speed_km_per_s": 5.8, "lifetime_ps": 160, "percent_of_heat": 6.0}, {"branch": 2, "at": "q = (1/9, 0, 0)", "equivalent_wavevectors": 2, "frequency_cm-1": 52, "speed_km_per_s": 5.8, "lifetime_ps": 160, "percent_of_heat": 5.7}, {"branch": 1, "at": "q = (0, 0, 1/5)", "equivalent_wavevectors": 2, "frequency_cm-1": 47, "speed_km_per_s": 5.9, "lifetime_ps": 170, "percent_of_heat": 5.5}, {"branch": 2, "at": "q = (0, 0, 1/5)", "equivalent_wavevectors": 2, "frequency_cm-1": 47, "speed_km_per_s": 5.9, "lifetime_ps": 170, "percent_of_heat": 5.5}, {"branch": 2, "at": "q = (0, 1/5, 1/5)", "equivalent_wavevectors": 4, "frequency_cm-1": 67, "speed_km_per_s": 5.8, "lifetime_ps": 94, "percent_of_heat": 5.2}, {"branch": 2, "at": "q = (1/9, 1/5, 0)", "equivalent_wavevectors": 4, "frequency_cm-1": 70, "speed_km_per_s": 5.8, "lifetime_ps": 75, "percent_of_heat": 4.3}], "heat_capacity_weighted_anharmonic_linewidth_percent_of_frequency": 1.0, "cubic_forces_at_classical_thermal_displacements_percent_of_harmonic": 13, "four_phonon_percent_of_heat_carrying_phonons_scattering": 5, "tunnelling_percent_of_conductivity": null}, "structure": {"cell": {"a": 4.229, "b": 8.45, "c": 8.464}, "sites": [["Mg", "1a", 0, 0, 0], ["Mg", "1e", 0, 0.5, 0], ["Mg", "2o", 0.5, 0.2497, 0], ["Mg", "2p", 0.5, 0.2475, 0.5], ["Mg", "2s", 0.5, 0, 0.2498], ["Mg", "2t", 0.5, 0.5, 0.2479], ["Mg", "4u", 0, 0.2487, 0.2488], ["Zn", "1c", 0, 0, 0.5], ["Mn", "1g", 0, 0.5, 0.5], ["O", "1b", 0.5, 0, 0], ["O", "1d", 0.5, 0, 0.5], ["O", "1f", 0.5, 0.5, 0], ["O", "1h", 0.5, 0.5, 0.5], ["O", "2m", 0, 0.2494, 0], ["O", "2n", 0, 0.2448, 0.5], ["O", "2q", 0, 0, 0.245], ["O", "2r", 0, 0.5, 0.2426], ["O", "4v", 0.5, 0.25, 0.2508]], "relaxed_in": "r²SCAN+U (U = 1.7 eV on Mn)", "starting_structure": "a calculated one from the Materials Project"}, "ground_state": {"method": "r²SCAN+U", "program": "dft", "energy_above_hull_meV_per_atom": 13, "magnetic_order": "antiferromagnetic"}, "notes_on_the_results": {"notes": ["The conductivity would be 6% higher without four-phonon scattering, and unchanged in the relaxation-time approximation.", "Our own correction for the longest sound waves, which phono3py's mesh samples poorly, gives 21% of the conductivity.", "The grains' walls are taken to scatter every phonon. The conductivity in grains includes 1.4 W/(m K) of tunnelling, which was calculated again with the walls' scattering added to the modes' widths. The values by axis within one grain include tunnelling.", "Tunnelling isn't calculated again for the mean values without four-phonon scattering and with one isotope of each element, but is held at 1.4 W/(m K).", "By the fitted force constants, the lowest optical mode at Γ is 154 cm⁻¹, moving the atoms mostly along c, with 67% of its kinetic energy on Zn, 17% on Mn and 11% on Mg; and the lowest mode of the waves that double the cell, at q = (0, 0, 1/2), is 107 cm⁻¹, moving the atoms mostly along a, with 30% of its kinetic energy on Zn, 29% on Mg (11% on Mg4), 24% on O and 17% on Mn. A mode can be low because its atoms are heavy, so these shares needn't show which atom is held most loosely.", "A separate calculation of its harmonic spectrum, by frozen waves, found no imaginary mode at its own wavevectors."]}, "run_times": {"this_property": ["Drawing of randomly displaced supercells: 5 s on 4 vCPUs (AMD EPYC).", "r²SCAN+U single point, 26 runs (spin-polarised): from 31 s (192 atoms, 2 k-points) to 3.1 min (320 atoms, 4 k-points) on 16 vCPUs (AMD EPYC), summing to 28 min.", "PBEsol+U single point, 2 runs (64 atoms, spin-polarised): 11 s (3×3×3 k-mesh) and 32 s (96 k-points) on 16 vCPUs (AMD EPYC).", "PBEsol+U relaxation (64 atoms, 3×3×3 k-mesh, spin-polarised, 6 steps): 20 s on 16 vCPUs (AMD EPYC).", "PBEsol+U single point with band energies, 2 runs (64 atoms, 96 k-points, spin-polarised): 28 s (bands at 8 k-points) and 55 s (bands at 42 k-points) on 16 vCPUs (AMD EPYC).", "PBEsol+U DFPT permittivity and Born charges with their ground state (64 atoms, 36 k-points, further k-points of its own for the field's response, spin-polarised): 2.5 min on 16 vCPUs (AMD EPYC).", "phono3py and FourPhonon, phonon Boltzmann transport with three-phonon scattering and randomly sampled four-phonon processes, after a fit of force constants to given forces (32 atoms, 225 three-phonon q-points): 8.6 min on 16 vCPUs (AMD EPYC).", "Together these used 11 vCPU-hours."]}}